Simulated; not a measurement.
{"formula": "Y2Ir2Si", "space_group": "C2/c", "property": "orbital make-up of the electronic states", "method": {"name": "r²SCAN, with Löwdin's projections of the states", "program": "our DFT code", "known_error": "In our tests on 61 crystals, our DFT code and VASP agreed within 0.05 eV on a centre and 1 point on a share nine times in ten, but another choice of orbitals often changes a share by 10 to 60% of itself, and typically moves a centre by 0.1 eV, or by 0.3 for an early metal's d and 0.7 for a metal's p."}, "notes": ["Our DFT code projects the states on free atoms' orbitals, made orthogonal by Löwdin's method, and our own script averages over energy, so counts and shares are approximate.", "A shell's centre is the mean energy of the middle 80% of its filled states, over all its element's atoms, and its marks are the means around their 10% and 90% points. Its count includes its share of the bonds, so a formally empty shell has one too.", "Energies are from the Fermi level, and states are counted down to −12 eV, or −17 for Y 4d and Si 3p. A shell may have gaps between its marks, so its centre is a mean and needn't be a level. Weight in a distant band can pull a mark far out, and the centre too.", "Densities of states are of both spins, and are converged to about 5%, except beside narrow peaks and in dips. Those at the Fermi level are averaged over about 0.1 eV, so beside a steep edge they take in its tail.", "The rest of the states lies in shells that aren't named, such as most elements' outer s, or in no orbital, as between the atoms. Most metals' empty p shells aren't projected on, so their neighbours' counts and shares take in part of that weight.", "The d shell of Y is wide enough to take in part of the neighbours' states, so its weight in the filled states and at the Fermi level can be too high.", "These states are calculated without spin–orbit coupling, which would split Ir 5d."], "structure": {"cell": {"a": 9.753, "b": 5.489, "c": 7.534, "beta": 102.06}, "sites": [["Y", "8f", 0.1496, 0.1364, 0.1494], ["Ir", "8f", 0.1286, 0.3647, 0.5049], ["Si", "4e", 0, 0.6097, 0.25]], "relaxed_in": "r²SCAN", "starting_structure": "a calculated one from the Alexandria database"}, "values": {"filled_shells": {"Y 4d": {"electrons_per_atom": 2.0, "centre_eV": -2.82, "lower_mark_eV": -5.9, "upper_mark_eV": -0.4}, "Ir 5d": {"electrons_per_atom": 8.1, "centre_eV": -3.05, "lower_mark_eV": -4.9, "upper_mark_eV": -1.3}, "Si 3p": {"electrons_per_atom": 2.9, "centre_eV": -3.92, "lower_mark_eV": -6.1, "upper_mark_eV": -0.8}}, "states_at_the_fermi_level_per_eV_per_atom": 0.68, "mean_states_per_eV_per_atom_in_ranges_from_the_fermi_level": {"−1.5 to 0 eV": 0.58, "−0.3 to 0 eV": 0.55, "0 to 0.3 eV": 0.72, "0 to 1.5 eV": 0.7}, "shares_at_the_fermi_level_percent": {"Y 4d": 49, "Ir 5d": 22, "Si 3p": 11, "the rest": 18}, "states_at_the_fermi_level_per_eV_per_atom_of_its_element": {"Y 4d": 0.84, "Ir 5d": 0.37, "Si 3p": 0.37}}, "ground_state": {"method": "r²SCAN", "program": "our DFT code", "energy_above_hull_meV_per_atom": 23, "magnetic_order": "none"}, "notes_on_the_results": {"notes": ["Within 1.5 eV of the Fermi level the density of states, per eV and atom and averaged over about 0.1 eV, is highest (0.83) at +0.65 eV. Within 1.5 eV of the Fermi level it is lowest (0.32) at −0.35 eV."]}, "run_times": {"this_property": ["Our DFT code, r²SCAN single point with density of states (10 atoms, 320 k-points, 1,764-point k-mesh for the density of states): 40 s on 16 vCPUs (AMD EPYC)."]}}